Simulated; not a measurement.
{"formula": "Cs3KCd2Pb2", "space_group": "Pm", "property": "refractive index and optical absorption", "method": {"name": "r²SCAN by independent particles, moved to HSE06's gap, without excitons, local fields, phonons or spin–orbit coupling", "program": "dft", "known_error": "In our tests on 54 crystals with direct gaps over 1.2 eV, it missed the refractive index measured below the gap by 3% on average, while Abbe numbers were about a quarter too high, and absorption near the edge was often only half the measured."}, "notes": ["If p, d or f levels of Pb form a band edge, spin–orbit coupling mixes them, which can brighten a weak or forbidden transition, though not one that parity forbids, and can shrink the spread between polarisations.", "The remaining notes are on the crystal's structure and ground state.", "Without spin–orbit coupling, the gap in r²SCAN of a compound of Pb, Bi or Po can be far wider than the real one, as it is in PbTe and Bi₂Te₃.", "With spin–orbit coupling a gap in r²SCAN is usually too narrow, so it needn't be nearer the real one than the gap without."], "structure": {"cell": {"a": 7.192, "b": 6.939, "c": 7.688, "beta": 107.03}, "sites": [["Cs", "1a", 0, 0, 0], ["Cs", "1a", 0.3559, 0, 0.6771], ["Cs", "1b", 0.0775, 0.5, 0.3552], ["K", "1b", 0.7339, 0.5, 0.6837], ["Cd", "2c", 0.5377, 0.2475, 0.1883], ["Pb", "1a", 0.7907, 0, 0.4464], ["Pb", "1b", 0.3148, 0.5, 0.9137]], "relaxed_in": "r²SCAN", "starting_structure": "a calculated one from the Open Quantum Materials Database"}, "values": {"refractive_index_at_long_wavelengths": 3.43, "electronic_permittivity": 11.8, "refractive_index_at_589_nm": 3.59, "refractive_index_at_589_nm_by_polarisation": {"at 3° from a": 3.03, "nearly perpendicular to the ab plane": 3.68, "along b": 3.98}, "birefringence_at_long_wavelengths": 0.798, "birefringence_at_589_nm": 0.957, "abbe_number": null, "onset_of_direct_absorption_at_1_per_μm_eV": 0.68, "onset_above_band_gap_eV": 0.1, "onset_of_direct_absorption_at_10_per_μm_eV": 1.41, "direct_absorption_at_589_nm_per_μm": 60, "efficiency_of_an_ideal_solar_cell_0.5_μm_thick_by_direct_absorption_percent": 16.6}, "ground_state": {"method": "r²SCAN", "program": "dft", "energy_above_hull_meV_per_atom": 8, "magnetic_order": "none"}, "notes_on_the_results": {"notes": ["Every transition is moved up by 0.11 eV, which makes the least direct gap 0.63 eV, as in HSE06. The band gap in HSE06 is 0.58 eV, and without phonons nothing is absorbed between the two.", "The transition across r²SCAN's least direct gap, at Γ, is weak: its Kane energy 2|p|²/m is 0.20 eV, as a mean over polarisations. The first transition at that point whose mean Kane energy is 1 eV or more lies 0.67 eV higher.", "Some polarisation reaches 1 per μm at 0.63 eV, and at 0.86 eV all of them do, a spread of 0.22 eV. The first polarisation lies at 28° from c and the last along b, 90° apart.", "Up to 8 eV, the mean ε₂, smoothed by 0.1 eV, has a peak of 20 at 2.1 eV.", "Light of 589 nm lies above the direct gap, so the index there is the real part of a complex one, which we haven't tested and which can change fast with the wavelength. The mean index doesn't rise from 656 nm to 486, where it is 4.11 and 1.71, so it has no Abbe number.", "Sunlight (AM1.5G) offers 63.3 mA/cm² above the band gap of 0.58 eV, of which a film 500 nm thick on a mirror, with no reflection at its front, absorbs 58.1 by direct transitions. With only the radiative loss of a perfect absorber with that gap, a film's efficiency would be 16.6%.", "Spin–orbit coupling, which is left out, narrows the band gap by 0.15 eV, but hardly changes the least direct one.", "The onsets share the error of HSE06's gap. In our tests on 27 semiconductors to which it gave under 1 eV, HSE06 missed the measured gap by 0.2 eV on average."]}, "run_times": {"this_property": ["HSE06 single point with band energies (8 atoms, 40 k-points, bands at 5 k-points): 20 s on 16 vCPUs (AMD EPYC).", "r²SCAN single point with independent-particle optics (8 atoms, 90 k-points, 113 bands, k·p interpolation between the k-points): 2.0 min on 4 vCPUs (Intel Xeon).", "r²SCAN single point with independent-particle optics (8 atoms, 90 k-points, 1 k-point for the optics, 16 empty bands): 56 s on 4 vCPUs (Intel Xeon).", "Together these used 17 vCPU-minutes."]}}